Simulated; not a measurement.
{"formula": "BaMgAgZn2", "space_group": "Imm2", "property": "relaxed structure and formation energy", "method": {"name": "r²SCAN", "program": "dft", "known_error": "On alloys and other crystals with few anions or none in our tests, it missed measured formation enthalpies by 0.05 eV per atom and volumes by 1.5% on average. Its competing phases and elements may have used any of our builds. Put on one zero, their energies agreed within 0.13 meV per atom in nine of ten, but about one magnetic run in fifty ended in another state."}, "notes": ["A learned potential took the relaxation's first steps, and DFT finished it. No distortion of lower symmetry was looked for, except any that an order of spins or orbitals brings, so the crystal may be unstable against one.", "The hull is built from a list of measured and predicted phases of these elements, in the same method. Most of those were relaxed by a learned potential and then loosely by DFT, which in a few left the potential's cell as it was.", "In our tests the cohesive energies of 22 transition metals missed by 0.4 eV per atom on average, and a compound carries its elements' errors in proportion.", "The states at the Fermi level are averaged over about 0.1 eV.", "A label such as Zn1 counts that element's sites, in the structure's order.", "The formation energy is relative to bcc Ba, hcp Mg, fcc Ag and hcp Zn.", "Our list of phases has no other structure of this formula, so none was compared."], "values": {"formation_energy_eV_per_atom": -0.172, "energy_above_hull_meV_per_atom": 67, "cohesive_energy_eV_per_atom": 2.08, "band_gap_eV": 0.0, "states_at_fermi_level_per_eV_per_atom": 0.58, "unenhanced_sommerfeld_coefficient_mJ_per_K2_per_mol_of_atoms": 1.36, "density_g_per_cm3": 5.49, "volume_Å3_per_atom": 24.2, "magnetic_order": "none", "dimensions_of_bonding": 3, "is_polar": true, "nearest_neighbours_Å": {"Zn–Zn": 2.69, "Mg–Zn": 2.75, "Mg–Ag": 2.76, "Ba–Ag": 3.45}, "neighbours": {"Ba": "4 Ag at 3.45 Å, 8 Zn (4 at 3.46, 2 at 3.73 and 2 at 3.83 Å) and 4 Mg (2 at 3.75 and 2 at 3.81 Å)", "Mg": "6 Zn (2 at 2.75 and 4 at 3.15 Å), 2 Ag at 2.76 Å and 4 Ba (2 at 3.75 and 2 at 3.81 Å) [distorted cuboctahedron]", "Ag": "2 Mg at 2.76 Å, 3 Zn (2 at 2.82 and 1 at 2.86 Å) and 4 Ba at 3.45 Å", "Zn1": "2 Zn at 2.69 Å, 2 Mg at 2.75 Å, 1 Ag at 2.86 Å and 4 Ba at 3.46 Å", "Zn2": "2 Zn at 2.69 Å, 2 Ag at 2.82 Å, 4 Mg at 3.15 Å and 4 Ba (2 at 3.73 and 2 at 3.83 Å) [distorted cuboctahedron]"}, "lowest_mixture_of_other_formulas": [{"formula": "BaZn5", "space_group": "Cmcm", "share_of_atoms": 0.48, "formation_energy_eV_per_atom": -0.26, "structure_is_from": "the Materials Project"}, {"formula": "BaMg4Ag2", "space_group": "P4_2/mnm", "share_of_atoms": 0.35, "formation_energy_eV_per_atom": -0.191, "structure_is_from": "Alexandria"}, {"formula": "BaAg2", "space_group": "P6/mmm", "share_of_atoms": 0.09, "formation_energy_eV_per_atom": -0.291, "structure_is_from": "the Materials Project"}, {"formula": "BaAg", "space_group": "Pnma", "share_of_atoms": 0.08, "formation_energy_eV_per_atom": -0.267, "structure_is_from": "the Materials Project"}], "energy_above_that_mixture_meV_per_atom": 67}, "structure": {"cell": {"a": 4.414, "b": 4.481, "c": 12.234}, "sites": [["Ba", "2a", 0, 0, 0], ["Mg", "2b", 0, 0.5, 0.2521], ["Ag", "2a", 0, 0, 0.6162], ["Zn", "2a", 0, 0, 0.3821], ["Zn", "2b", 0, 0.5, 0.7561]], "relaxed_in": "r²SCAN", "before_relaxation": {"source": "a calculated one from the Alexandria database", "space_group": "Imm2", "cell": {"a": 4.465, "b": 4.542, "c": 12.282}, "sites": [["Ba", "2a", 0, 0, 0], ["Mg", "2b", 0, 0.5, 0.2525], ["Ag", "2a", 0, 0, 0.6159], ["Zn", "2a", 0, 0, 0.3843], ["Zn", "2b", 0, 0.5, 0.7557]]}}, "notes_on_the_results": {"notes": ["The BaAg₂ in the mixture lies 7 meV per atom below a measured form, which is in space group Imma (COD 2009180).", "No lower state came from starting with parallel spins."]}, "run_times": {"relaxation_and_ground_state": ["The learned potential PET-MAD, first guess at the structure, which DFT may not use (5 atoms): 11 s on 4 vCPUs (AMD EPYC).", "r²SCAN single point, 5 runs (5 atoms): from 10 s (256 k-points, light settings) to 21 s (256 k-points, spin-polarised, light settings) on 4 vCPUs (AMD EPYC), summing to 79 s.", "r²SCAN relaxation (5 atoms, 320 k-points, 5 steps): 22 s on 4 vCPUs (AMD EPYC).", "r²SCAN relaxation (5 atoms, 768 k-points, 5 steps): 12 s on 16 vCPUs (AMD EPYC).", "r²SCAN single point with band energies (5 atoms, 392 k-points, bands at 296 k-points): 36 s on 4 vCPUs (AMD EPYC).", "Together these used 13 vCPU-minutes."]}}